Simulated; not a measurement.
{"subject": "Segregation of Al in place of Si to the (011) twin boundary of NiSi (MnP type)", "series": ["Guests in place of Si at the (011) twin boundary of NiSi (MnP type), in which the guest changes", "Al in place of Si at the grain boundaries of NiSi (MnP type), in which the boundary changes"], "method": "Plane-wave PAW r²SCAN, at a cutoff of 480 eV, with no spin–orbit coupling, zero-point energy or entropy. The periodic cell has 160 sites and one guest for every 0.66 nm² of the boundary, 8.3 Å from its images. Its size is fixed, and its second boundary, whose atoms are held, is 14.4 Å away. The learned potential PET-MAD proposed forms at the boundary from 20 starts. r²SCAN relaxed 2 of those forms, mostly the likeliest to be lowest. The perfect crystal, in a cell of 96 sites, was searched likewise. Throughout, the perfect crystal included, the guest replaces one Si atom. It may prefer another sort of site, which isn't compared here. A guest beside a vacancy wasn't tried, and a large one may lie lower there. Relaxations ran to 0.015 eV/Å, looser than the program's default, on 6 k-points with a Gaussian smearing of 0.25 eV. Each energy is a single point on 31 k-points, at a smearing of 0.15 eV, with a search for lower electronic states, extrapolated to no smearing. In those the program solves a few k-points and interpolates to the rest, which isn't its default, and the search's trials take a coarser mesh. The other cells' meshes are about as dense. The other methods are such single points on r²SCAN's lowest structures, scaled to their own volume of NiSi: PBEsol (360 eV, lengths × 0.9978) and RPBE (360 eV, lengths × 1.0162). Neighbours are an element's atoms up to 1.25 times as far as its nearest. A segregation energy is a form's energy less that of the guest's lowest form in the perfect crystal, so a negative one means that the boundary binds it. Whether the guest would dissolve or precipitate isn't tested.", "known_errors": "In our tests on 6 cases in conducting compounds, twice the area moved the lowest segregation energy by 0.03 eV on average (3% of the mean size, and at most 0.05 eV), and the change in the work of separation by 0.02 eV on average (2% of the mean size, and at most 0.03 eV). Harder searches on other potentials found a form over 0.05 eV lower, in the bulk or at the boundary, in 1 of 20 random cases, and on the faces in 1 of 20. The wider cells were of NiAl, RuAl and TiN, the searches were in those, ZrN and TaN, and neither had a silicide or an antisite.", "lab_check": "Too few measurements could be compared to pass or fail our segregation energies in conducting compounds. Against the only one, a loosely measured free energy in NiAl, r²SCAN bound the guest too strongly, by 438% of the measured size.", "clean_boundary": {"method": "r²SCAN", "crystal": "MnP type", "disorientation_deg": 62.13, "energy_J_m2": 0.279, "excess_volume_A": 0.04, "work_of_separation_J_m2": 3.16, "roomiest_hole_radius_A": 1.95, "roomiest_hole_radius_in_the_bulk_A": 1.93, "repeat_in_coincidence_cells": 1, "found_by": "A search of 854 trials on interatomic potentials, ranked by the learned PET-MAD, varied the grains' slide, the boundary's number of atoms and its repeat, at the crystal's composition. r²SCAN relaxed the lowest candidates, and this is the lowest of those that ended soundly, or the simplest that ties with it."}, "in_the_perfect_crystal": [{"form": "in place of Si", "r²SCAN": {"site_without_the_guest": {"neighbours": "6 Ni at a mean 2.34 Å and 4 Si at a mean 2.91 Å", "Voronoi_volume_A3": 12.3}, "guest_to_neighbours_A": {"Ni": [2.36, 2.37, 2.37, 2.44, 2.44, 2.47], "Si": [2.67, 2.68, 3.06, 3.07, 3.24, 3.24]}, "guest_Voronoi_volume_A3": 13.1, "largest_move_of_the_host_A": 0.12, "guest_Bader_charge_e": 1.99}}], "at_the_boundary": [{"form": "in place of Si, 0.9 Å from the plane", "such_places_per_nm2": 12.05, "r²SCAN": {"site_without_the_guest": {"neighbours": "6 Ni at a mean 2.34 Å and 3 Si at a mean 2.78 Å", "Voronoi_volume_A3": 12.4}, "guest_to_neighbours_A": {"Ni": [2.38, 2.39, 2.39, 2.43, 2.44, 2.45], "Si": [2.63, 2.65, 3.07, 3.23, 3.27, 3.28]}, "guest_Voronoi_volume_A3": 13.2, "largest_move_of_the_host_A": 0.12, "guest_Bader_charge_e": 1.97, "segregation_energy_eV": 0.07}}, {"form": "in place of Si, 2.0 Å from the plane", "such_places_per_nm2": 12.05, "r²SCAN": {"site_without_the_guest": {"neighbours": "6 Ni at a mean 2.33 Å and 3 Si at a mean 2.82 Å", "Voronoi_volume_A3": 12.2}, "guest_to_neighbours_A": {"Ni": [2.31, 2.31, 2.38, 2.39, 2.47, 2.55], "Si": [2.65, 2.75, 3.04, 3.22, 3.27, 3.28]}, "guest_Voronoi_volume_A3": 13.0, "largest_move_of_the_host_A": 0.12, "guest_Bader_charge_e": 1.96, "segregation_energy_eV": 0.13}}], "lowest_form": {"segregation_energy_eV": {"r²SCAN": 0.07, "PBEsol": 0.07, "RPBE": 0.06}, "agreement": "The methods agree on the sign. In r²SCAN, PBEsol and RPBE the guest prefers the bulk. They span 0.01 eV, or 14% of the largest."}, "cohesion": {"method": "The cell is parted at the weakest cut that was found for the clean boundary (others may be as weak) by 13 Å of vacuum, with a dipole correction, and relaxed. The change in the work of separation is the guest's energy on the faces less that in its lowest form at the boundary (Rice and Wang's measure), so a positive one strengthens it and a negative one embrittles it. This is ideal brittle parting, with no plasticity, and it matters only as far as the guest gathers there. r²SCAN relaxed 3 of the potential's forms on the faces.", "lab_check": "Too few measurements could be compared to pass or fail our changes to cohesion in conducting compounds. r²SCAN had the right sign for 0 of 2 guests that mechanical tests find to strengthen NiAl's boundaries, or for 2 of 2 with the guest left where the cut finds it. No other compound was checked.", "with_the_guest_in_its_lowest_form_on_or_just_under_either_face": {"form": "in place of Si, in the outermost plane of a face that ends in Si", "r²SCAN": {"site_without_the_guest": {"neighbours": "4 Ni at a mean 2.29 Å and 1 Si at a mean 2.49 Å"}, "guest_to_neighbours_A": {"Ni": [2.32, 2.36, 2.37, 2.4], "Si": [2.55]}, "largest_move_of_the_host_A": 0.06, "guest_Bader_charge_e": 1.55, "change_in_work_function_eV": -0.31, "segregation_energy_eV": 0.05}, "change_in_work_of_separation_eV_per_guest": {"r²SCAN": -0.01, "PBEsol": -0.06, "RPBE": 0.06}, "at_this_coverage": {"r²SCAN": {"J_m2": 0.0, "percent_of_the_clean_work": -0.1}}, "agreement": "The methods disagree on the sign. In PBEsol it lowers the work of separation of the boundary. In RPBE it raises the work of separation of the boundary. In r²SCAN the value is within 0.05 eV of zero. They span 0.12 eV, or 200% of the largest."}, "with_the_guest_left_where_that_cut_finds_it": "the same form"}, "structure": {"about": "The lowest form at the boundary, relaxed in r²SCAN, in Å, from the guest outwards. The boundary is normal to z.", "cell": [[5.111, 6.496, 0.0], [-5.111, 6.496, 0.0], [0.0, 0.0, 28.746]], "atoms": "Al 0.00 0.00 0.00; Ni 1.72 1.26 1.05; Ni -0.96 0.26 -2.17; Ni -0.89 1.93 1.10; Ni 1.71 -1.38 1.06; Ni 1.65 -0.30 -1.77; Ni -0.90 -2.04 1.02; Si -1.76 -0.04 1.96; Si -1.88 -1.60 -0.96; Si -2.42 1.63 -0.94; Si 2.64 1.61 -0.95; Si 0.79 3.17 0.07; Si 0.05 -1.67 -2.82; Si 0.12 -1.54 2.94; Si 0.73 1.58 -2.85; Si 0.80 -3.27 0.06; Si 0.67 1.69 2.97; Ni -0.82 2.97 -1.69; Si 3.24 -1.60 -0.94; Ni -3.43 1.24 1.01; Ni -3.44 -1.37 1.00; Ni -3.51 -0.27 -1.70; Si 3.38 -0.04 1.96; Ni -0.83 -3.54 -1.67; Ni 1.72 -2.98 -2.07; Ni 1.74 -0.22 3.68; Ni -0.84 0.31 4.09; Ni 1.70 3.51 -2.06; Si 2.55 3.21 1.97; Si -2.56 3.21 1.97; Si -2.56 -0.04 -3.82; Si 2.60 -0.04 -3.83; Ni -0.87 4.49 1.01; Ni 4.20 0.28 -2.07; Ni -0.87 -4.62 0.99; Ni -0.85 1.26 -4.61; Ni -0.94 3.02 3.71; Ni -3.37 -0.23 3.69; Ni -0.93 -3.46 3.68; Ni -0.92 -1.40 -4.91; Ni 1.64 -1.99 -4.59; Si -1.79 3.20 -3.79; Ni 1.63 -2.93 4.08; Si -1.80 -3.29 -3.78; Si -1.81 -1.61 4.85; Ni 1.71 1.85 -4.93; Si 0.05 4.84 -2.84; Ni 1.64 3.56 4.09; Si 0.68 -4.81 2.96; Si -2.51 1.64 4.85; Si 0.74 -4.89 -2.84; Si 2.62 1.64 4.85; Si 0.76 -0.10 -5.70; Si 0.12 4.93 2.97; Si 0.77 -0.01 5.79; Ni 4.28 0.32 4.08; Si 3.30 -1.61 4.85; Ni -3.48 -2.00 -4.60; Ni -3.41 1.85 -4.93; Si 0.01 6.45 0.04; Si 0.03 3.14 -5.71; Si 0.03 -3.34 -5.70; Si 0.03 3.24 5.80; Si 0.03 -3.26 5.79; Ni -0.91 1.29 6.60; Ni -0.84 -5.23 -4.60; Si -1.80 1.53 -6.68; Ni 1.71 -1.96 6.60; Ni -0.84 -1.37 6.93; Ni -0.92 5.09 -4.93; Si -4.36 -0.10 -5.71; Si -4.34 -0.01 5.80; Si -2.52 -1.72 -6.67; Si 2.59 -1.72 -6.67; Ni 1.64 1.87 6.93; Ni -0.84 -0.42 -7.44; Si 3.31 1.53 -6.67; Ni -3.40 -1.96 6.60; Ni 1.71 0.16 -7.78; Ni -3.48 1.87 6.93; Si -2.52 -0.07 7.71; Si 2.59 -0.07 7.71; Ni 1.63 2.83 -7.45; Ni -0.92 -3.08 -7.79; Ni -0.91 -5.21 6.60; Ni 1.63 -3.67 -7.45; Ni -3.40 0.16 -7.79; Si -1.79 3.17 7.71; Ni -0.92 3.42 -7.79; Si -1.79 -3.32 7.70; Ni 4.27 -0.42 -7.45; Ni -0.84 5.12 6.93; Si 0.03 1.47 -8.58; Si 0.76 -1.78 -8.58; Si 0.04 1.54 8.67; Si 0.76 -1.71 8.67; Ni -0.92 -0.40 9.45; Si -1.81 -0.18 -9.53; Si 0.76 4.71 -8.58; Ni 1.64 0.18 9.79; Si 0.76 4.79 8.68; Si 0.03 -5.03 -8.58; Si 0.04 -4.95 8.68; Ni 1.72 2.84 9.45; Si 3.30 -0.18 -9.53; Ni 1.72 -3.65 9.45; Ni -0.84 -3.07 9.79; Si -2.51 3.07 -9.53; Ni 4.19 -0.40 9.45; Si 2.61 3.07 -9.53; Ni -3.47 0.18 9.79; Ni -0.84 3.43 9.79; Ni 1.64 1.14 -10.30; Ni -0.84 -2.11 -10.30; Si -1.79 1.48 10.59; Ni -0.94 1.69 -10.68; Ni -3.48 1.14 -10.30; Ni 1.73 -1.56 -10.69; Si -2.53 -1.77 10.59; Si 2.58 -1.77 10.59; Si 3.32 1.48 10.59; Ni -0.84 4.39 -10.30; Ni -3.38 -1.56 -10.69; Si 0.11 -0.23 -11.41; Si 0.05 -0.17 11.53; Ni -0.94 -4.80 -10.69; Si 0.69 3.02 -11.41; Si 0.69 -3.48 -11.41; Si 0.74 3.07 11.53; Si 0.74 -3.42 11.53; Ni 1.71 1.15 12.30; Ni -0.92 -2.10 12.30; Si -1.76 -1.76 -12.42; Si 2.55 1.49 -12.42; Si -2.56 1.49 -12.42; Ni -3.40 1.15 12.30; Ni -0.82 1.69 12.69; Ni 1.61 -1.55 12.69; Si 3.35 -1.76 -12.42; Si 0.11 6.27 -11.41; Ni -0.92 4.39 12.30; Si 0.05 6.32 11.53; Ni -3.50 -1.55 12.69; Ni -0.88 0.21 -13.37; Ni 1.67 -0.43 -13.37; Si -1.87 -0.23 13.41; Ni -0.82 -4.80 12.69; Ni -0.88 2.81 -13.37; Si 3.24 -0.23 13.41; Ni -3.44 -0.43 -13.37; Ni 1.67 -3.03 -13.37; Ni -0.88 -3.68 -13.37; Ni 1.67 3.46 -13.37; Si -2.45 3.02 13.41; Si 2.66 3.02 13.41; Ni 4.23 0.21 -13.37; Si 0.80 1.49 -14.32; Si 0.00 -1.76 -14.32; Si 0.00 4.74 -14.32; Si 0.80 -5.01 -14.32"}, "run_times": ["relaxations with the learned potential PET-MAD, which propose the guest's sites, 3 runs (96 to 160 atoms): 51 to 110 s each on 16 vCPUs (AMD EPYC, Intel Xeon).", "r²SCAN relaxation, 6 runs (96 to 160 atoms): 98 to 782 s each on 8 vCPUs (AMD EPYC, Intel Xeon).", "r²SCAN single point, with a search for lower electronic states, in the DFT code, 2 runs (96 atoms): 336 to 432 s each on 8 vCPUs (AMD EPYC).", "PBEsol stresses of the perfect crystal, for its lattice, in the DFT code (8 atoms): 54 s on 16 vCPUs (AMD EPYC).", "PBEsol single point, with a search for lower electronic states, in the DFT code, 2 runs (96 atoms): 165 to 225 s each on 8 vCPUs (AMD EPYC).", "RPBE stresses of the perfect crystal, for its lattice, in the DFT code (8 atoms): 49 s on 16 vCPUs (AMD EPYC).", "RPBE single point, with a search for lower electronic states, in the DFT code, 2 runs (96 atoms): 156 to 285 s each on 8 vCPUs (AMD EPYC).", "r²SCAN single point, with a search for lower electronic states, in the DFT code, 2 runs (160 atoms): 39 to 70 s each on one H200.", "r²SCAN single point, with a search for lower electronic states, in the DFT code, 4 runs (160 atoms): 654 to 3,209 s each on 16 vCPUs (AMD EPYC, Intel Xeon).", "PBEsol single point, with a search for lower electronic states, in the DFT code (160 atoms): 426 s on 16 vCPUs (Intel Xeon).", "PBEsol single point, with a search for lower electronic states, in the DFT code, 2 runs (160 atoms): 21 to 27 s each on one H200.", "RPBE single point, with a search for lower electronic states, in the DFT code (160 atoms): 346 s on 16 vCPUs (AMD EPYC).", "RPBE single point, with a search for lower electronic states, in the DFT code, 2 runs (160 atoms): 23 to 34 s each on one H200.", "r²SCAN relaxation (160 atoms): 13 s on one H200.", "r²SCAN relaxation, 4 runs (160 atoms): 151 to 697 s each on 16 vCPUs (AMD EPYC, Intel Xeon).", "PBEsol single point, with a search for lower electronic states, in the DFT code (160 atoms): 28 s on one H100.", "RPBE single point, with a search for lower electronic states, in the DFT code (160 atoms): 37 s on one H100."]}